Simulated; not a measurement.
{"formula": "YbPd(CO3)2", "space_group": "P-1", "property": "magnetic ground state among collinear orders", "method": {"name": "r²SCAN", "program": "dft", "known_error": "On compounds of Ce, Yb and the actinides in our tests, it told rightly whether a magnet has a net moment or is an antiferromagnet in 29 of 41, and gave moments to 30 of 43 that have no magnetic order. Its competing phases and elements may have used any of our builds. Put on one zero, their energies agreed within 0.13 meV per atom in nine of ten, but about one magnetic run in fifty ended in another state."}, "notes": ["The moments are spins alone, and a site's is that within a sphere whose radius is about 0.4 of its atom's shortest bond.", "The values with spin–orbit coupling rest on a further run, with no atom moved and the spins started along c. All the others leave it out.", "The polarisation is averaged over about 0.1 eV, and is negative since it favours the spin of the negative moments.", "r²SCAN binds trivalent Yb too weakly, by about 0.6 eV for each Yb atom beyond its usual error, and divalent YbCl₂ by 0.4, in our tests against measurement. It also puts Yb's filled 4f levels too high, which narrows the gap of a compound of divalent Yb or closes it.", "r²SCAN can give a metal moments that are too large, or that the real one lacks, and can choose the wrong order."], "caution": "Some of these results are doubtful; see the notes after them.", "values": {"magnetic_order": "ferrimagnetic", "kind_of_order_is_decided_in_this_method": true, "net_moment_μB_per_formula_unit": 0.0, "site_moments_μB": {"Yb": 0.62, "Pd": -0.48}, "spin_polarisation_at_fermi_level_percent": -100, "whole_band_gap_of_the_insulating_spin_eV": 1.54, "with_spin_orbit": {"sizes_of_spin_moments_μB": {"Yb": 0.44, "Pd": 0.02}, "net_spin_moment_μB_per_formula_unit": 0.48}, "without_it_on_the_same_k_points": {"sizes_of_spin_moments_μB": {"Yb": 0.62, "Pd": 0.48}, "net_spin_moment_μB_per_formula_unit": 0.0}, "list_of_orders": [{"order": "the ground state's order (spins opposed in none of the Pd–Pd pairs at 4.74 Å, none at 5.09 Å, none at 5.84 Å and all of the Pd–Yb pairs at 3.80 Å)", "energy_meV_per_magnetic_atom": -25}, {"order": "spins opposed in all of the Pd–Pd pairs at 4.74 Å, all at 5.09 Å, all at 5.84 Å and all of the Pd–Yb pairs at 3.80 Å", "energy_meV_per_magnetic_atom": -18.8}, {"order": "spins opposed in all of the Pd–Pd pairs at 4.74 Å, none at 5.09 Å, none at 5.84 Å and all of the Pd–Yb pairs at 3.80 Å", "energy_meV_per_magnetic_atom": -18.2}, {"order": "parallel spins", "energy_meV_per_magnetic_atom": 0}]}, "structure": {"cell": {"a": 4.739, "b": 5.099, "c": 5.845, "alpha": 92.46, "beta": 107.32, "gamma": 114.46}, "sites": [["Yb", "1a", 0, 0, 0], ["Pd", "1g", 0, 0.5, 0.5], ["C", "2i", 0.4719, 0.6843, 0.2394], ["O", "2i", 0.247, 0.3019, 0.7569], ["O", "2i", 0.252, 0.4408, 0.2655], ["O", "2i", 0.4179, 0.9037, 0.2057]], "relaxed_in": "r²SCAN", "starting_structure": "a calculated one from the Alexandria database"}, "ground_state": {"method": "r²SCAN", "program": "dft", "energy_above_hull_meV_per_atom": 48}, "notes_on_the_results": {"notes": ["By their coarse meshes of k-points, the list's energies can be several meV off.", "Started from a learned potential's guess instead, DFT relaxes the crystal into another form, with space group P-1 and 12.23 Å³ per atom, which is 3 meV per atom lower. That form is ferrimagnetic, with moments of up to 0.57 μB within atomic spheres.", "Spins are opposed in all of the Pd–Yb pairs at 3.79 Å and in all at 3.96 Å.", "This is the lowest state found from 13 collinear starts. The list's distances and energies, per Yb or Pd atom, are from rougher runs with fewer k-points, on the structure relaxed from parallel spins. With the two compared states relaxed and with the full k-points, this state lies 25 meV per Yb or Pd atom below parallel spins. The list leaves out further states, from −16.4 up.", "It is a half-metal, with its gap in the spin of the positive moments.", "With an open 4f shell on Yb, the crystal may really have a gap: in our tests r²SCAN left none in NaYbS₂, to which HSE06 gave 2.2 eV.", "Spin–orbit coupling takes the ground state's density of states at the Fermi level from 0.50 to 0.93 per eV per atom. So large a change may come from a sharp peak, and is then unreliable."]}}